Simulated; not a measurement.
{"formula": "Fe7Co", "space_group": "Pmmm", "property": "Bader charges", "method": {"name": "r²SCAN, with Bader's analysis of the density", "program": "our DFT code", "known_error": "In our tests on over 100 crystals, our DFT code's and VASP's mean charges of an element differed by 0.01 e in the median, and by about 0.3 e at most, in perchlorates, where our DFT code's match a calculation with all the electrons."}, "notes": ["Sites are numbered by element in the order of the structure's list, and are given only where an element's atoms differ by 0.05 e or more.", "A Bader charge is not an oxidation state: in a salt it's usually smaller, and in an alloy it also counts how the atoms share the space.", "Our own script averages the atoms' charges, and gives any maximum of the density on a bond between two like atoms of a non-metal or metalloid to those atoms.", "Electrons between the atoms, as in an electride, count as an atom's unless the density has a maximum there.", "The remaining notes are on the crystal's structure and ground state.", "r²SCAN puts the magnetic metals Cr, Fe and Co too low in energy beside many of their compounds, so one that has been made can seem unstable, most of all where that element is among its competing phases.", "r²SCAN can give a metal moments that are too large, or that the real one lacks, and can choose the wrong order."], "structure": {"cell": {"a": 2.843, "b": 4.039, "c": 8.081}, "sites": [["Fe", "1a", 0, 0, 0], ["Fe", "1c", 0, 0, 0.5], ["Fe", "1f", 0.5, 0.5, 0], ["Fe", "2r", 0, 0.5, 0.2542], ["Fe", "2s", 0.5, 0, 0.2482], ["Co", "1h", 0.5, 0.5, 0.5]], "relaxed_in": "r²SCAN", "starting_structure": "a calculated one from the Alexandria database"}, "values": {"mean_charges_e": {"Fe": 0.04, "Co": -0.27}, "charges_of_unlike_sites_e": {"Fe1": -0.01, "Fe2": 0.14, "Fe3": 0.02, "Fe4": 0.07, "Fe5": -0.01}, "mean_basin_volumes_Å3": {"Fe": 11.5, "Co": 12.0}}, "ground_state": {"method": "r²SCAN", "program": "our DFT code", "energy_above_hull_meV_per_atom": 3, "magnetic_order": "ferromagnetic"}, "run_times": {"this_property": ["Our DFT code, r²SCAN single point with Bader charges (8 atoms, 936 k-points, spin-polarised): 29 s on 16 vCPUs (AMD EPYC)."]}}